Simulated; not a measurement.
{"formula": "C12H14N2O4S", "space_group": "Pc", "property": "orbital make-up of the electronic states", "method": {"name": "r²SCAN+rVV10, with Löwdin's projections of the states", "program": "our DFT code", "known_error": "In our tests on 61 crystals, our DFT code and VASP agreed within 0.05 eV on a centre and 1 point on a share nine times in ten, but another choice of orbitals often changes a share by 10 to 60% of itself, and typically moves a centre by 0.1 eV, or by 0.3 for an early metal's d and 0.7 for a metal's p."}, "notes": ["Our DFT code projects the states on free atoms' orbitals, made orthogonal by Löwdin's method, and our own script averages over energy, so counts and shares are approximate.", "A shell's centre is the mean energy of the middle 80% of its filled states, over all its element's atoms, and its marks are the means around their 10% and 90% points. Its count includes its share of the bonds, so a formally empty shell has one too.", "Energies are from the valence-band top, and states are counted down to −12 eV. A shell may have gaps between its marks, so its centre is a mean and needn't be a level. Weight in a distant band can pull a mark far out, and the centre too.", "The shares of the highest filled and the lowest empty state are means over any states that are degenerate with them. Those within 0.3 eV can differ, since a flatter band nearby can outweigh that state.", "The rest of the states lies in shells that aren't named, such as most elements' outer s, or in no orbital, as between the atoms.", "The remaining notes are on the crystal's structure and ground state.", "In a crystal of molecules, the gap in r²SCAN+rVV10 was typically 35 to 45% narrower than by G₀W₀ in our tests."], "caution": "Some of these results are doubtful; see the notes after them.", "values": {"filled_shells": {"C 2p": {"electrons_per_atom": 2.6, "centre_eV": -5.22, "lower_mark_eV": -9.2, "upper_mark_eV": -1.5}, "H 1s": {"electrons_per_atom": 0.6, "centre_eV": -5.84, "lower_mark_eV": -9.7, "upper_mark_eV": -3.0}, "O 2p": {"electrons_per_atom": 4.5, "centre_eV": -4.18, "lower_mark_eV": -8.1, "upper_mark_eV": -1.2}, "N 2p": {"electrons_per_atom": 3.6, "centre_eV": -5.8, "lower_mark_eV": -10.1, "upper_mark_eV": -1.1}, "S 3p": {"electrons_per_atom": 4.4, "centre_eV": -1.21, "lower_mark_eV": -4.7, "upper_mark_eV": -0.2}}, "shares_within_0.3_eV_of_the_valence_band_top_percent": {"S 3p": 53, "C 2p": 26, "O 2p": 13, "N 2p": 5, "H 1s": 1, "the rest": 2}, "shares_within_0.3_eV_of_the_conduction_band_bottom_percent": {"C 2p": 65, "O 2p": 17, "N 2p": 8, "S 3p": 5, "H 1s": 1, "the rest": 4}, "shares_of_the_highest_filled_state_percent": {"C 2p": 60, "O 2p": 24, "S 3p": 9, "N 2p": 3, "H 1s": 2, "the rest": 1}, "shares_of_the_lowest_empty_state_percent": {"C 2p": 63, "O 2p": 17, "N 2p": 8, "S 3p": 6, "H 1s": 2, "the rest": 4}}, "structure": {"cell": {"a": 9.617, "b": 4.675, "c": 14.451, "beta": 107.47}, "sites": [["C", "2a", 0, -0.0248, 0], ["C", "2a", 0.054, 0.2532, 0.151], ["C", "2a", 0.2511, 0.3859, 0.6879], ["C", "2a", 0.3264, 0.1638, 0.8563], ["C", "2a", 0.3351, 0.1837, 0.7618], ["C", "2a", 0.4122, 0.0284, 0.4223], ["C", "2a", 0.4327, 0.0031, 0.7346], ["C", "2a", 0.5104, 0.2033, 0.3943], ["C", "2a", 0.5184, 0.1886, 0.2991], ["C", "2a", 0.597, 0.4133, 0.5508], ["C", "2a", 0.8697, 0.1099, 0.9257], ["C", "2a", 0.9153, 0.3267, 0.8641], ["H", "2a", 0.0743, 0.1172, 0.4642], ["H", "2a", 0.1145, 0.4959, 0.7706], ["H", "2a", 0.1605, 0.3029, 0.0536], ["H", "2a", 0.2535, 0.2991, 0.881], ["H", "2a", 0.4021, 0.0404, 0.4948], ["H", "2a", 0.4386, 0.0151, 0.6611], ["H", "2a", 0.4877, 0.4677, 0.5532], ["H", "2a", 0.5917, 0.3331, 0.2782], ["H", "2a", 0.6334, 0.2134, 0.59], ["H", "2a", 0.6736, 0.4174, 0.0836], ["H", "2a", 0.7963, 0.2138, 0.9605], ["H", "2a", 0.8043, 0.0536, 0.378], ["H", "2a", 0.8479, 0.4299, 0.2556], ["H", "2a", 0.9628, 0.1943, 0.5387], ["O", "2a", 0.0408, 0.4095, 0.8797], ["O", "2a", 0.2776, 0.4157, 0.6099], ["O", "2a", 0.6015, 0.3908, 0.453], ["O", "2a", 0.8064, 0.4238, 0.7912], ["N", "2a", 0.0824, 0.182, 0.0699], ["N", "2a", 0.141, 0.4598, 0.2088], ["S", "2a", 0.9195, 0.0963, 0.1863]], "relaxed_in": "r²SCAN+rVV10", "starting_structure": "a measured one from the Crystallography Open Database"}, "ground_state": {"method": "r²SCAN+rVV10", "program": "our DFT code", "energy_above_hull_meV_per_atom": 179, "magnetic_order": "none"}, "notes_on_the_results": {"notes": ["What a shell has below the lowest energy that is counted, as in the 2s bands of N, O and F, is left out, so its count can be short. That limit may run through a band here, so the marks and centres of N 2p may depend on it.", "The remaining notes are on the crystal's structure and ground state.", "Its volume ends 7% smaller than in the measured structure from which it began. The calculation leaves out thermal and zero-point expansion."]}, "run_times": {"this_property": ["Our DFT code, r²SCAN+rVV10 single point with density of states (66 atoms, 54 k-points, 288-point k-mesh for the density of states): 3.4 min on 16 vCPUs (AMD EPYC)."]}}